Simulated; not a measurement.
{"formula": "Ni2Ir", "space_group": "Cmcm", "property": "orbital make-up of the electronic states", "method": {"name": "r²SCAN, with Löwdin's projections of the states", "program": "our DFT code", "known_error": "In our tests on 61 crystals, our DFT code and VASP agreed within 0.05 eV on a centre and 1 point on a share nine times in ten, but another choice of orbitals often changes a share by 10 to 60% of itself, and typically moves a centre by 0.1 eV, or by 0.3 for an early metal's d and 0.7 for a metal's p."}, "notes": ["Our DFT code projects the states on free atoms' orbitals, made orthogonal by Löwdin's method, and our own script averages over energy, so counts and shares are approximate.", "A shell's centre is the mean energy of the middle 80% of its filled states, over all its element's atoms, and its marks are the means around their 10% and 90% points. Its count includes its share of the bonds, so a formally empty shell has one too.", "Energies are from the Fermi level, and states are counted down to −12 eV. A shell may have gaps between its marks, so its centre is a mean and needn't be a level. Weight in a distant band can pull a mark far out, and the centre too.", "Densities of states are of both spins, and are converged to about 5%, except beside narrow peaks and in dips. Those at the Fermi level are averaged over about 0.1 eV, so beside a steep edge they take in its tail.", "The rest of the states lies in shells that aren't named, such as most elements' outer s, or in no orbital, as between the atoms. Most metals' empty p shells aren't projected on, so their neighbours' counts and shares take in part of that weight.", "These states are calculated without spin–orbit coupling, which would split Ir 5d.", "The remaining notes are on the crystal's structure and ground state.", "r²SCAN can give a metal moments that are too large, or that the real one lacks, and can choose the wrong order."], "structure": {"cell": {"a": 3.611, "b": 10.932, "c": 3.621}, "sites": [["Ni", "4c", 0, 0.0852, 0.25], ["Ni", "4c", 0, 0.7518, 0.25], ["Ir", "4c", 0, 0.4137, 0.25]], "relaxed_in": "r²SCAN", "starting_structure": "a calculated one from the Alexandria database"}, "values": {"filled_shells": {"Ni 3d": {"electrons_per_atom": 8.7, "centre_eV": -2.24, "lower_mark_eV": -4.5, "upper_mark_eV": -0.6}, "Ir 5d": {"electrons_per_atom": 8.0, "centre_eV": -3.57, "lower_mark_eV": -5.9, "upper_mark_eV": -0.6}}, "states_at_the_fermi_level_per_eV_per_atom": 1.28, "mean_states_per_eV_per_atom_in_ranges_from_the_fermi_level": {"−1.5 to 0 eV": 1.64, "−0.3 to 0 eV": 1.5, "0 to 0.3 eV": 1.05, "0 to 1.5 eV": 0.77}, "shares_at_the_fermi_level_percent": {"Ni 3d": 67, "Ir 5d": 28, "the rest": 5}, "states_at_the_fermi_level_per_eV_per_atom_of_its_element": {"Ni 3d": 1.28, "Ir 5d": 1.09}}, "ground_state": {"method": "r²SCAN", "program": "our DFT code", "energy_above_hull_meV_per_atom": 47, "magnetic_order": "ferromagnetic"}, "notes_on_the_results": {"notes": ["Within 1.5 eV of the Fermi level the density of states, per eV and atom and averaged over about 0.1 eV, is highest (2.03) at −1.15 eV. Within 1.5 eV of the Fermi level it is lowest (0.29) at the upper end of that range."]}, "run_times": {"this_property": ["Our DFT code, r²SCAN single point with density of states (6 atoms, 10×10×10 k-mesh, 6,498-point k-mesh for the density of states, spin-polarised): 56 s on 16 vCPUs (AMD EPYC)."]}}